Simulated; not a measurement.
{"series": "Cu(P(CH3)3)(acac)* → Cu(CH3C(O)CHC(CH2)O)(P(CH3)3)* + H* (acac is acetylacetonate, C5H7O2), on the clean faces of conductors", "what_changes": "the face", "about": "These values are gathered from the members' own records, and the series may have further members that aren't given here. A pair of members is compared in the methods that have both. The methods disagree on it if two put it in opposite orders, each by more than any stated margin, and it's otherwise too close to tell if one is within that margin. Signs are counted likewise. A percentage is null where the mean size is within the margin. Agreement between methods doesn't show that they're right.", "quantities": [{"quantity": "the reaction's energy, in eV", "methods_and_checks": ["Plane-wave PAW DFT. rev-vdW-DF2 made the structures and vibrations, from starts that learned potentials proposed, and r²SCAN+rVV10, optB88-vdW and RPBE are single points on those structures. optB88-vdW is close kin to rev-vdW-DF2, so their agreement shows little, and RPBE has no dispersion, so it binds large fragments too weakly. A star marks what is adsorbed. Each fragment is alone in its cell on a clean face, where a film that grows is crowded and rough. Energies are electronic, with no zero-point energy unless they say so. Against 9 binding energies of H, O and small molecules on Ru, Rh and Ir, derived from measurements, the mean absolute error was 0.33 eV (29% of the mean size) in rev-vdW-DF2, 0.49 (43%) in r²SCAN+rVV10, 0.33 (29%) in optB88-vdW and 0.29 (25%) in RPBE. In rev-vdW-DF2, all of them were too strong. RPBE's error is mostly that of NH₃ and two alkanes, which it binds too weakly or not at all. In rev-vdW-DF2, 7 differences between them of over 0.2 eV (0.61 on average) were 25% off, and 100% had the right sign. So rev-vdW-DF2 missed our pass mark (0.2 eV and 25%, with differences under 50% off and 85% right in sign). Trends between faces are barely tested. No measured case had a halogen, a precursor or a large ligand, or was on Mo or a compound. In all 26 whole reactions that were checked against tabulated enthalpies (of metal halides, carbonyls and RuO₄), all four methods put the way from the gaseous precursor to the film too far uphill, by a mean 1.6 to 1.9 eV a molecule (47% to 57% of the mean size). Their spread doesn't show this error, and how it's shared among the steps is unknown."], "members": [{"member": "Cu(111)", "rev-vdW-DF2": 0.33, "r²SCAN+rVV10": 0.06, "optB88-vdW": 0.43, "RPBE": 0.68}, {"member": "η₂-CuAl(001)", "note": "Cu(CH3C(O)CHC(CH2)O)(P(CH3)3)* is 0.21 eV higher in rev-vdW-DF2 in the lowest pose found with no bond past the usual limit.", "rev-vdW-DF2": -0.7, "r²SCAN+rVV10": -0.66, "optB88-vdW": -0.79, "RPBE": -0.48}, {"member": "θ-CuAl₂(101)", "rev-vdW-DF2": -0.18, "r²SCAN+rVV10": -0.25, "optB88-vdW": -0.14, "RPBE": 0.21}], "agreement": {"margin": 0.05, "all methods but RPBE": {"on_each_member's_sign": {"agree": 3, "disagree": 0}, "on_each_pair's_order": {"agree": 3, "disagree": 0}}, "all methods": {"on_each_member's_sign": {"agree": 2, "disagree": 1}, "on_each_pair's_order": {"agree": 3, "disagree": 0}}, "r²SCAN+rVV10 against rev-vdW-DF2": {"on_each_member's_sign": {"agree": 3, "disagree": 0}, "on_each_pair's_order": {"agree": 3, "disagree": 0}, "mean_difference": -0.1, "mean_absolute_difference_as_percent_of_the_mean_size": 31.4, "mean_absolute_difference_in_changes_between_members_as_percent_of_their_mean_size": 30.1}, "optB88-vdW against rev-vdW-DF2": {"on_each_member's_sign": {"agree": 3, "disagree": 0}, "on_each_pair's_order": {"agree": 3, "disagree": 0}, "mean_difference": 0.0167, "mean_absolute_difference_as_percent_of_the_mean_size": 19.0, "mean_absolute_difference_in_changes_between_members_as_percent_of_their_mean_size": 18.4}, "RPBE against rev-vdW-DF2": {"on_each_member's_sign": {"agree": 2, "disagree": 1}, "on_each_pair's_order": {"agree": 3, "disagree": 0}, "mean_difference": 0.32, "mean_absolute_difference_as_percent_of_the_mean_size": 79.3, "mean_absolute_difference_in_changes_between_members_as_percent_of_their_mean_size": 16.5}}}, {"quantity": "the barrier, as the rise from the reactants to the highest of them, the top and the products, in eV", "methods_and_checks": ["Plane-wave PAW DFT. rev-vdW-DF2 made the structures and vibrations, from starts that learned potentials proposed, and r²SCAN+rVV10, optB88-vdW and RPBE are single points on those structures. optB88-vdW is close kin to rev-vdW-DF2, so their agreement shows little, and RPBE has no dispersion, so it binds large fragments too weakly. A star marks what is adsorbed. Each fragment is alone in its cell on a clean face, where a film that grows is crowded and rough. Energies are electronic, with no zero-point energy unless they say so. Against 15 barriers of small molecules on Ru, Rh, Ir and NiAl, derived from measurements (three are those of functionals that match molecular beams, one of them RPBE), the mean absolute error was 0.41 eV (46% of the mean size) in rev-vdW-DF2, 0.50 (55%) in r²SCAN+rVV10, 0.35 (39%) in optB88-vdW and 0.16 (18%) in RPBE. On average rev-vdW-DF2 put the 7 from the gas 0.56 eV (77%) too low, the 5 splittings on the surface 0.29 eV (31%) too low and the 3 recombinations 0.28 eV (22%) too high. In rev-vdW-DF2, 29 differences between them of over 0.2 eV (0.87 on average) were 58% off, and 86% had the right sign. So rev-vdW-DF2 missed our pass mark (0.2 eV and 25%, with differences under 50% off and 85% right in sign). RPBE met it. Trends between faces are barely tested. No measured case had a halogen, a precursor or a large ligand, or was on Mo or a silicide. In all 26 whole reactions that were checked against tabulated enthalpies (of metal halides, carbonyls and RuO₄), all four methods put the way from the gaseous precursor to the film too far uphill, by a mean 1.6 to 1.9 eV a molecule (47% to 57% of the mean size). Their spread doesn't show this error, and how it's shared among the steps is unknown."], "members": [{"member": "Cu(111)", "rev-vdW-DF2": 1.07, "r²SCAN+rVV10": 0.91, "optB88-vdW": 1.19, "RPBE": 1.4}, {"member": "η₂-CuAl(001)", "note": "Cu(CH3C(O)CHC(CH2)O)(P(CH3)3)* is 0.21 eV higher in rev-vdW-DF2 in the lowest pose found with no bond past the usual limit.", "rev-vdW-DF2": 0.63, "r²SCAN+rVV10": 0.73, "optB88-vdW": 0.57, "RPBE": 0.76}, {"member": "θ-CuAl₂(001)", "r²SCAN+rVV10": 1.81, "optB88-vdW": 1.79, "RPBE": 1.77}, {"member": "θ-CuAl₂(101)", "note": "On the lowest proposed path DFT couldn't converge this step's saddle, so the barrier is only an estimate, which may be too high or too low.", "rev-vdW-DF2": 0.81, "r²SCAN+rVV10": 0.72, "optB88-vdW": 0.86, "RPBE": 1.07}]}]}